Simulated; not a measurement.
{"formula": "Rb6O(AsO4)Cl", "space_group": "F-43m", "property": "relaxed structure and formation energy", "method": {"name": "r²SCAN+rVV10", "program": "dft"}, "notes": ["A learned potential took the relaxation's first steps, and DFT finished it. No distortion of lower symmetry was looked for, except any that an order of spins or orbitals brings, so the crystal may be unstable against one.", "The hull is built from a list of measured and predicted phases of these elements, in the same method. Most of those were relaxed by a learned potential and then loosely by DFT, which in a few left the potential's cell as it was.", "A label such as O1 counts that element's sites, in the structure's order.", "The formation energy is relative to bcc Rb, grey As, O₂ molecules and Cl₂ molecules.", "Our list of phases has no other structure of this formula, so none was compared.", "The gap in r²SCAN+rVV10 is typically 20 to 30% too narrow, by our tests."], "values": {"formation_energy_eV_per_atom": -1.72, "energy_above_hull_meV_per_atom": 67, "cohesive_energy_eV_per_atom": 3.54, "band_gap_eV": 1.91, "gap_is_direct": false, "least_direct_gap_eV": 1.98, "density_g_per_cm3": 3.45, "volume_Å3_per_atom": 26.07, "magnetic_order": "none", "dimensions_of_bonding": 3, "is_polar": false, "nearest_neighbours_Å": {"As–O": 1.7, "Rb–O": 2.66, "Rb–Cl": 3.91}, "neighbours": {"Rb": "3 O (1 at 2.66 and 2 at 2.75 Å), 4 Rb at 3.76 Å and 2 Cl at 3.91 Å", "As": "4 O at 1.70 Å [AsO₄ tetrahedron]", "O1": "6 Rb at 2.66 Å", "O2": "1 As at 1.70 Å and 3 Rb at 2.75 Å", "Cl": "12 Rb at 3.91 Å"}, "shortest_distances_of_other_pairs_Å": {"Rb–As": 3.91}, "lowest_mixture_of_other_formulas": [{"formula": "Rb3AsO4", "space_group": "Pnma", "share_of_atoms": 0.615, "formation_energy_eV_per_atom": -1.907, "structure_is_by_analogy": true}, {"formula": "Rb3OCl", "space_group": "Pnma", "share_of_atoms": 0.385, "formation_energy_eV_per_atom": -1.596, "structure_is_from": "the Materials Project"}], "energy_above_that_mixture_meV_per_atom": 67}, "structure": {"cell": {"a": 11.068}, "sites": [["Rb", "24f", 0.24, 0, 0], ["As", "4c", 0.25, 0.25, 0.25], ["O", "4a", 0, 0, 0], ["O", "16e", 0.3386, 0.3386, 0.3386], ["Cl", "4d", 0.75, 0.75, 0.75]], "relaxed_in": "r²SCAN+rVV10", "before_relaxation": {"source": "a calculated one, made by putting other elements into a structure from the Materials Project or the Crystallography Open Database and relaxing it with the learned potential PET-OMat", "space_group": "F-43m", "cell": {"a": 11.327}, "sites": [["Rb", "24f", 0.2388, 0, 0], ["As", "4c", 0.25, 0.25, 0.25], ["O", "4a", 0, 0, 0], ["O", "16e", 0.3386, 0.3386, 0.3386], ["Cl", "4d", 0.75, 0.75, 0.75]]}}, "notes_on_the_results": {"notes": ["No moments survive from a start with parallel spins.", "The band gap is indirect, from L to Γ. The least direct gap lies at Γ."], "on_the_method": {"known_error": "On compounds with a large volume per atom in our tests, it missed measured formation enthalpies by 0.06 eV per atom and volumes by 1.7% on average. Its competing phases and elements may have used any of our builds. Put on one zero, their energies agreed within 0.13 meV per atom in nine of ten, but about one magnetic run in fifty ended in another state."}}, "run_times": {"relaxation_and_ground_state": ["The learned potential PET-MAD, first guess at the structure, which DFT may not use (13 atoms): 19 s on 4 vCPUs (Intel Xeon).", "r²SCAN+rVV10 single point (13 atoms, 3×3×3 k-mesh, spin-polarised): 16 s on 4 vCPUs (Intel Xeon).", "r²SCAN+rVV10 relaxation (13 atoms, 3×3×3 k-mesh, 5 steps): 10 s on 4 vCPUs (AMD EPYC).", "r²SCAN+rVV10 relaxation (13 atoms, 5×5×5 k-mesh, 2 steps): 4 s on 16 vCPUs (AMD EPYC).", "r²SCAN+rVV10 single point with band energies, 2 runs (13 atoms, 3×3×3 k-mesh): 6 s (bands at 10 k-points) and 16 s (bands at 21 k-points) on 4 vCPUs.", "Together these used 5.5 vCPU-minutes."]}}